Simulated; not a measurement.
{"formula": "Sr2PdCuN", "space_group": "P4/mmm", "property": "Bader charges", "method": {"name": "r²SCAN, with Bader's analysis of the density", "program": "our DFT code", "known_error": "In our tests on over 100 crystals, our DFT code's and VASP's mean charges of an element differed by 0.01 e in the median, and by about 0.3 e at most, in perchlorates, where our DFT code's match a calculation with all the electrons."}, "notes": ["A Bader charge is not an oxidation state: in a salt it's usually smaller, and in an alloy it also counts how the atoms share the space.", "Our own script averages the atoms' charges, and gives any maximum of the density on a bond between two like atoms of a non-metal or metalloid to those atoms.", "Electrons between the atoms, as in an electride, count as an atom's unless the density has a maximum there."], "caution": "The crystal's structure or ground state is in some doubt; see the notes after the results.", "structure": {"cell": {"a": 5.293, "c": 3.7}, "sites": [["Sr", "2e", 0, 0.5, 0.5], ["Pd", "1a", 0, 0, 0], ["Cu", "1c", 0.5, 0.5, 0], ["N", "1d", 0.5, 0.5, 0.5]], "relaxed_in": "r²SCAN", "starting_structure": "a calculated one from the Alexandria database"}, "values": {"mean_charges_e": {"Sr": 1.37, "Pd": -1.33, "Cu": 0.19, "N": -1.61}, "mean_basin_volumes_Å3": {"Sr": 18.6, "Pd": 33.6, "Cu": 17.9, "N": 15.0}}, "ground_state": {"method": "r²SCAN", "program": "our DFT code", "energy_above_hull_meV_per_atom": 73, "magnetic_order": "none"}, "notes_on_the_results": {"notes": ["The remaining notes are on the crystal's structure and ground state.", "The ground state's bands, in r²SCAN, touch or overlap only slightly, and that functional can close a real gap."]}, "run_times": {"this_property": ["Our DFT code, r²SCAN single point with Bader charges (5 atoms, 882 k-points): 14 s on 4 vCPUs (AMD EPYC)."]}}